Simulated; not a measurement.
{"formula": "EuAuAl6", "space_group": "P4/mmm", "property": "plasma frequency and Fermi velocity", "method": {"name": "r²SCAN", "program": "The DFT code and BoltzTraP2 26.3.1", "known_error": "In our tests on 28 metals, its plasma frequencies missed the measured ones by 13% in the median and were mostly too high, most of all in the magnets Fe and FeSn, at 1.7 and 2.6 times the measured."}, "notes": ["BoltzTraP2 interpolated the bands from 432 irreducible k-points. The sums over the Fermi surface are at 300 K, without spin–orbit coupling. The plasma frequency is Drude's, unscreened. All electrons are taken to have one mean free path λ, which isn't calculated. Correlations that make electrons heavier are left out.", "These are the figures of the magnetic order that is given, and can change much with that order.", "The remaining notes are on the crystal's structure and ground state.", "r²SCAN puts Eu's filled 4f levels too high, which narrows the gap of a compound of divalent Eu or closes it, and its volume can be 5% too small.", "r²SCAN can choose the wrong magnetic order in a metal."], "values": {"plasma_frequency_eV": 3.82, "rms_fermi_velocity_1e5_m_per_s": 6.8, "resistivity_times_mean_free_path_1e-16_ohm_m2": 24.3, "lowest_plasma_frequency_eV": 3.66, "highest_plasma_frequency_eV": 3.9, "resistivity_times_mean_free_path_along_best_axis_1e-16_ohm_m2": 23.9, "resistivity_times_mean_free_path_along_worst_axis_1e-16_ohm_m2": 24.5}, "structure": {"cell": {"a": 4.311, "c": 8.56}, "sites": [["Eu", "1a", 0, 0, 0], ["Au", "1b", 0, 0, 0.5], ["Al", "2h", 0.5, 0.5, 0.1482], ["Al", "4i", 0, 0.5, 0.3278]], "relaxed_in": "r²SCAN", "starting_structure": "a calculated one from the Alexandria database"}, "ground_state": {"method": "r²SCAN", "program": "dft", "energy_above_hull_meV_per_atom": 4, "magnetic_order": "antiferromagnetic"}, "notes_on_the_results": {"notes": ["The plasma frequency is 3.90 eV in the ab plane and 3.66 along c, with a root mean square of 3.82. On their own k-mesh, these sums have 0.24 states per eV and atom at the Fermi level.", "The resistivity times λ is 24.5 × 10⁻¹⁶ Ω m² in the ab plane and 23.9 along c, with a harmonic mean of 24.3."]}, "run_times": {"this_property": ["r²SCAN single point with band energies, 7 runs (16 atoms, 256 k-points, spin-polarised): from 10 s (bands at 39 k-points) to 41 s (bands at 320 k-points) on 16 vCPUs, summing to 3.2 min.", "BoltzTraP2, band interpolation and Boltzmann transport, 4 runs (16 atoms): from 15 s (20 bands, 75 irreducible k-points) to 19 s (20 bands, 432 irreducible k-points) on 4 vCPUs (Intel Xeon), summing to 68 s.", "Together these used 55 vCPU-minutes."]}}